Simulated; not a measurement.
{"formula": "Rb3AcBi2Se6", "space_group": "C2/m", "property": "spin–orbit splittings at the band edges", "method": {"name": "r²SCAN with spin–orbit coupling", "program": "dft", "known_error": "In our tests on 11 semiconductors with no atom heavier than tellurium, r²SCAN's split-off energies were typically 5% under the measured ones (in Carrier and Wei, arXiv:cond-mat/0403409), while its gaps are usually too narrow, and its spin splittings have had only one test against measurement (Sakano et al., arXiv:1205.3005)."}, "notes": ["The bands, and so the gap, were made self-consistent with spin–orbit coupling, with no atom moved.", "The crystal has an inversion, which with time reversal keeps every level twofold, so no band's spins are split.", "Coordinates of k are in the reciprocal axes of the conventional cell.", "The remaining notes are on the crystal's structure and ground state.", "Without spin–orbit coupling, the gap in r²SCAN+rVV10 of a compound of Pb, Bi or Po can be far wider than the real one, as it is in PbTe and Bi₂Te₃.", "With spin–orbit coupling a gap in r²SCAN+rVV10 is usually too narrow, so it needn't be nearer the real one than the gap without."], "values": {"r²SCAN_gap_without_the_coupling_eV": 2.45, "r²SCAN_gap_with_the_coupling_eV": 1.81, "valence_top_at": "zone-boundary point k = (0, 1, 0.5)", "conduction_bottom_at": "zone-boundary point k = (0, 0, 0.5)", "valence_spin_splitting_meV": 0, "valence_spin_splitting_coefficient_α_eV_Å": 0, "conduction_spin_splitting_meV": 0, "conduction_spin_splitting_coefficient_α_eV_Å": 0}, "structure": {"cell": {"a": 7.586, "b": 13.143, "c": 8.344, "beta": 107.69}, "sites": [["Rb", "2a", 0, 0, 0], ["Rb", "4g", 0, 0.3352, 0], ["Bi", "4h", 0, 0.1669, 0.5], ["Ac", "2d", 0, 0.5, 0.5], ["Se", "4i", 0.2229, 0, 0.7071], ["Se", "8j", 0.2425, 0.3267, 0.7076]], "relaxed_in": "r²SCAN+rVV10", "starting_structure": "a calculated one from the Alexandria database"}, "ground_state": {"method": "r²SCAN+rVV10", "program": "dft", "energy_above_hull_meV_per_atom": 3, "magnetic_order": "none"}, "notes_on_the_results": {"notes": ["Without the coupling, neither edge is a threefold level that lies clear of the other bands, so no split-off energy is given."]}, "run_times": {"this_property": ["r²SCAN single point, 2 runs (12 atoms): 29 s (3×3×3 k-mesh) and 68 s (100 k-points) on 4 vCPUs (Intel Xeon).", "r²SCAN single point with band energies, 2 runs (12 atoms, 3×3×3 k-mesh): 9 s (bands at 57 k-points) and 10 s (bands at 77 k-points) on 16 vCPUs (AMD EPYC).", "r²SCAN+SOC single point with band energies (12 atoms, 3×3×3 k-mesh, with a search for the band edges over many further k-points): 6.5 min on 16 vCPUs (AMD EPYC).", "Together these used 1.9 vCPU-hours."]}}